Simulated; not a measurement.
{"step": "SiH3SiH* → SiH3* + SiH*", "face": "TaSi₂(10-12)", "about": "Part of a network of reactions for the thermal atomic layer deposition of TaSi2 on itself. The slab was cut from the crystal at rev-vdW-DF2's lattice (a = 4.800, c = 6.586 Å), and is 7.6 Å thick, with its lowest 52% of atoms held and Si outermost. In rev-vdW-DF2 it had the lowest surface energy of 24 endings of 6 low-index faces that aren't polar, each in its smallest cell, at chemical potentials midway between those of the film's equilibria with its two neighbouring solids. In rev-vdW-DF2's tests of this slab with Cl, CO and an adatom, a finer k-mesh than the energies' moved an energy of adsorption by up to 0.009 eV (0.6%), a wider cell (where the site was the same) by 0.01 eV (0.7%), and more held layers by 0.06 eV (3.8%), where the percentages are of those energies' mean size.", "method": "Plane-wave PAW DFT in our DFT code. rev-vdW-DF2 made the structures and vibrations, from starts that learned potentials proposed, and r²SCAN+rVV10, optB88-vdW and RPBE are single points on those structures. optB88-vdW is close kin to rev-vdW-DF2, so their agreement shows little, and RPBE has no dispersion, so it binds large fragments too weakly. A star marks what is adsorbed. Each fragment is alone in its cell on a clean face, where a film that grows is crowded and rough. Energies are electronic, with no zero-point energy unless they say so. The slab is Ta27Si60, with its lowest 45 atoms held, in a cell of 1.53 nm² by 22.5 Å, with a dipole correction. Its k-mesh is 2×2 shifted for structures and 3×3 shifted for energies, which are extrapolated from a Gaussian smearing of 0.2 eV. Each energy had a search for lower electronic states. rev-vdW-DF2's also tested for a magnet, and the other methods have spin only where it found one. Wavenumbers are with the slab held still, so by the reduced mass the stretch of a bond to one of its atoms is too low, by up to about half where that atom is much the lighter. Reactants and products are each at their lowest found, and apart, from runs that aren't among those timed here. Atoms count as bonded within 1.22 times the sum of their covalent radii plus 0.1 Å, and hollows of different stacking aren't told apart.", "search": "The learned potential PET-MAD began 18 scans and 40 guesses with the bonds half made, and refined the lowest, which it also tried at 24 other places. Another learned potential climbed from 32 copies of the lowest tops. DFT tried 2 of the lowest paths, and a lower one may exist. Moves between sites and conformers are taken to be faster than the step. One calculator jumped between all these structures, which is the likely cause of any warning on its trajectory's energy.", "known_errors": ["Against 15 barriers of small molecules on Ru, Rh, Ir and NiAl, derived from measurements (three are those of functionals that match molecular beams, one of them RPBE), the mean absolute error was 0.41 eV (46% of the mean size) in rev-vdW-DF2, 0.50 (55%) in r²SCAN+rVV10, 0.35 (39%) in optB88-vdW and 0.16 (18%) in RPBE. On average rev-vdW-DF2 put the 7 from the gas 0.56 eV (77%) too low, the 5 splittings on the surface 0.29 eV (31%) too low and the 3 recombinations 0.28 eV (22%) too high. In rev-vdW-DF2, 29 differences between them of over 0.2 eV (0.87 on average) were 58% off, and 86% had the right sign. So rev-vdW-DF2 missed our pass mark (0.2 eV and 25%, with differences under 50% off and 85% right in sign). RPBE met it. Trends between faces are barely tested. No measured case had a halogen, a precursor or a large ligand, or was on Mo or a silicide.", "A random 162 steps were searched again on PET-MAD alone, about three times as hard and from another seed. In rev-vdW-DF2 its top was over 0.1 eV lower (about 14% of a typical barrier) in 24, and that much higher in 11. Only 10 of the lower ones were converged saddles that lead to the products, and those were at most 0.5 eV lower.", "As a test of the program alone, VASP made r²SCAN+rVV10 single points on the same structures for 1099 steps of smaller fragments without spin. Its barriers differed from our DFT code's by a mean 0.004 eV (0.6% of their mean size), and by at most 0.03."], "outcome": "The top is a saddle that was converged on DFT's forces, with a negative curvature along its mode. DFT relaxations from its two sides gave the structures before and after it. Those could stop at 0.05 eV/Å, so either may be a shelf and no true minimum.", "top_above_the_reactants_eV": {"rev-vdW-DF2": 0.61, "r²SCAN+rVV10": 0.77, "optB88-vdW": 0.39, "RPBE": 0.63, "range": "0.38 eV, 63% of their mean size (0.38 eV without RPBE)"}, "reaction_energy_eV": {"rev-vdW-DF2": -0.28, "r²SCAN+rVV10": -0.24, "optB88-vdW": -0.41, "RPBE": -0.26, "range": "0.17 eV, 57% of their mean size (0.17 eV without RPBE)", "signs": "agree"}, "rates": {"about": "By transition-state theory, at kT/h over the highest in free energy of the top and the two sides, with no tunnelling, diffusion or count of equivalent paths. Where two fragments meet, a constant is per site, and is to be multiplied by both coverages. The adsorbate's atoms vibrate harmonically on a rigid slab, with imaginary modes and those under 50 cm⁻¹ raised to that, which understates the entropy of what is loosely bound.", "°C": [200, 300, 400], "forward": {"rev-vdW-DF2_zero_point_change_to_the_top_eV": 0.03, "rev-vdW-DF2_prefactor_over_the_top_at_300_°C_per_s": "1.1e+13", "log10_rate_constant_per_s": {"rev-vdW-DF2": [6.2, 7.5, 8.3], "r²SCAN+rVV10": [4.5, 6.0, 7.1], "optB88-vdW": [8.6, 9.4, 9.9], "RPBE": [5.9, 7.2, 8.1], "range": [4.1, 3.4, 2.8], "range_without_RPBE": [4.1, 3.4, 2.8]}}, "backward": {"rev-vdW-DF2_zero_point_change_to_the_top_eV": -0.02, "rev-vdW-DF2_prefactor_over_the_top_at_300_°C_per_s": "6.0e+12", "log10_rate_constant_per_s": {"rev-vdW-DF2": [3.5, 5.1, 6.3], "r²SCAN+rVV10": [2.2, 4.1, 5.4], "optB88-vdW": [4.4, 5.9, 7.0], "RPBE": [3.4, 5.0, 6.2], "range": [2.2, 1.8, 1.6], "range_without_RPBE": [2.2, 1.8, 1.6]}}}, "in_rev-vdW-DF2": {"apart": {"SiH3SiH*": "Si to 2 Si and 1 Ta; Si to 2 Si and 2 Ta; H to 1 Ta (×2)", "SiH3*": "Si to 1 Si and 1 Ta; H to 1 Ta", "SiH*": "Si to 2 Si and 2 Ta"}, "along_the_path": {"before": {"eV_against_the_top_on_the_structures_mesh": -0.24, "parting_Si1–Si3_Å": 2.5, "bonded": "Si to 2 Si and 1 Ta; Si to 1 Si and 1 Ta; H to 1 Ta"}, "top": {"eV_against_the_top_on_the_structures_mesh": 0.0, "parting_Si1–Si3_Å": 3.7, "bonded": "Si to 1 Si and 1 Ta (×2); H to 1 Ta"}, "after": {"eV_against_the_top_on_the_structures_mesh": -0.8, "parting_Si1–Si3_Å": 4.98, "bonded": "Si to 2 Si and 2 Ta; Si to 1 Si and 1 Ta; H to 1 Ta"}}, "at_the_top": {"bonds_to_the_slab_Å": {"Si1–Si(s)": [2.29], "Si1–Ta(s)": [2.47], "Si3–Si(s)": [2.31], "Si3–Ta(s)": [2.87], "H5–Ta(s)": [1.97]}, "own_bonds_Å": {"Si1–H2": 1.5, "Si3–H4": 1.49, "Si3–H5": 1.6, "Si3–H6": 1.49}, "bader_charge_e": -0.28, "bader_charges_e": {"Si1": 0.53, "H2": -0.61, "Si3": 1.7, "H4": -0.63, "H5": -0.64, "H6": -0.63}, "work_function_eV": {"clean": 4.94, "with_it": 4.61}, "d_band_centre_of_the_bonded_atoms_when_clean_eV": 0.62, "largest_move_of_a_slab_atom_Å": 0.3, "wavenumbers_cm-1": "107i 83 166 259 302 343 358 372 435 499 574 720 882 1248 1521 2103 2147 2165", "structure_Å": "Si1 0.00 0.00 0.93; H2 -0.26 0.05 2.40; Si3 3.52 -0.72 1.81; H4 2.95 0.45 2.54; H5 4.85 -0.04 1.22; H6 4.08 -1.72 2.76; Ta(s) 0.17 -1.14 -1.26; Si(s) 1.09 1.61 -0.28; Ta(s) 4.83 -0.39 -0.72; Si(s) 2.32 -1.69 0.08"}}, "run_times": ["a search for a fragment's poses with the learned potential PET-MAD (93 atoms): 222 s on 16 vCPUs (AMD EPYC).", "a search for a step's saddles with the learned potential PET-MAD (93 atoms): 474 s on 16 vCPUs (AMD EPYC).", "rev-vdW-DF2 search for a saddle and its ends in our DFT code, with the learned potential PET-MAD choosing the steps (93 atoms): 4,347 s on 16 vCPUs (AMD EPYC).", "rev-vdW-DF2 relaxation of a slab in our DFT code (87 atoms): 36 s on 16 vCPUs (AMD EPYC).", "rev-vdW-DF2 single point on a slab in our DFT code, with a search for lower electronic states, 3 runs (87 to 93 atoms): 24 to 543 s each on 16 vCPUs (AMD EPYC, Intel Xeon).", "r²SCAN+rVV10 single point on a slab in our DFT code, with a search for lower electronic states, 2 runs (87 to 93 atoms): 109 to 206 s each on 16 vCPUs (AMD EPYC).", "optB88-vdW single point on a slab in our DFT code, with a search for lower electronic states, 2 runs (87 to 93 atoms): 45 to 109 s each on 16 vCPUs (AMD EPYC, Intel Xeon).", "RPBE single point on a slab in our DFT code, with a search for lower electronic states, 2 runs (87 to 93 atoms): 39 to 63 s each on 16 vCPUs (AMD EPYC, Intel Xeon).", "searches for saddles and their ends with a learned potential, and not DFT (93 atoms): 26 s on one shared H100.", "rev-vdW-DF2 force constants of an adsorbate by finite differences in our DFT code (93 atoms): 708 s on 16 vCPUs (AMD EPYC)."]}